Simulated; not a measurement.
{"formula": "CsMgInCl6", "space_group": "P312", "property": "electric field gradients and quadrupole couplings", "method": {"name": "r²SCAN+rVV10", "program": "dft", "known_error": "In our tests on 74 crystals, 83 quadrupole couplings of various elements lay typically 10% from the measured ones, and within 25% four times in five, though small ones can be far off."}, "notes": ["The gradients are for atoms at rest. Vzz is the tensor's principal value of largest size. A coupling is the size of eQVzz/h, for the isotope's tabulated quadrupole moment Q (Stone, IAEA, INDC(NDS)-0833, 2021).", "Spin–orbit coupling is left out, which can move the gradients at and beside In. In our tests it moved some heavy elements' by next to nothing, and Bi's in Bi₂Se₃ by over half.", "The remaining notes are on the crystal's structure and ground state.", "The gap of a halide in r²SCAN+rVV10 is typically 25 to 35% too narrow, by our tests."], "values": {"sites": {"Cs": {"Vzz_1e21_V_per_m2": -7.6, "asymmetry": 0.0, "isotope": "133Cs", "quadrupole_coupling_size_MHz": 0.63, "highest_NQR_line_MHz": 0.135}, "Mg": {"Vzz_1e21_V_per_m2": 0.011, "asymmetry": 0.0, "isotope": "25Mg", "quadrupole_coupling_size_MHz": 0.052, "highest_NQR_line_MHz": 0.016}, "In": {"Vzz_1e21_V_per_m2": 0.22, "asymmetry": 0.0, "isotope": "115In", "quadrupole_coupling_size_MHz": 4.17, "highest_NQR_line_MHz": 0.695}, "Cl": {"Vzz_1e21_V_per_m2": 9.54, "asymmetry": 0.8, "Vzz_axis": "towards a neighbouring In", "isotope": "35Cl", "quadrupole_coupling_size_MHz": 18.9, "highest_NQR_line_MHz": 10.4}}}, "structure": {"cell": {"a": 6.494, "c": 7.792}, "sites": [["Cs", "1a", 0, 0, 0], ["Mg", "1d", "1/3", "2/3", 0.5], ["In", "1f", "2/3", "1/3", 0.5], ["Cl", "6l", 0.0029, 0.3693, 0.6848]], "relaxed_in": "r²SCAN+rVV10", "starting_structure": "a calculated one from the Alexandria database"}, "ground_state": {"method": "r²SCAN+rVV10", "program": "dft", "energy_above_hull_meV_per_atom": 28, "magnetic_order": "none"}, "notes_on_the_results": {"notes": ["By Löwdin's projections, Cl's p orbital along the axis of Vzz holds 1.72 electrons, and the two across it 1.91 each on average. These counts move charge from anions to cations, so they compare only between sites with like neighbours, and to about 0.03 electron. In our tests an imbalance of under 0.2 electron followed the gradient poorly."]}, "run_times": {"this_property": ["r²SCAN+rVV10 single point with electric field gradients (9 atoms, 150 k-points): 19 s on 4 vCPUs (Intel Xeon).", "r²SCAN+rVV10 single point (9 atoms, 150 k-points): 26 s on 4 vCPUs (Intel Xeon).", "Together these used 3.0 vCPU-minutes."]}}